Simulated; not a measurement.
{"step": "AlH3(N(CH3)3)* → AlH3* + N(CH3)3*", "covered_by": "I*, 6 in the cell, or 5.2 a nm²", "face": "Al₃Sc(111)", "about": "Part of a network of reactions for the thermal atomic layer deposition of Al3Sc on itself. The slab was cut from the crystal at rev-vdW-DF2's lattice (a = 4.094 Å), and is 7.3 Å thick, with its lowest 50% of atoms held and Al and Sc outermost. In rev-vdW-DF2 it had the lowest surface energy of 9 endings of 5 low-index faces that aren't polar, each in its smallest cell, at chemical potentials midway between those of the film's equilibria with its two neighbouring solids. In rev-vdW-DF2's tests of this slab with Cl, CO and an adatom, a finer k-mesh than the energies' moved an energy of adsorption by up to 0.03 eV (2.3%), a wider cell (where the site was the same) by 0.04 eV (2.8%), and more held layers by 0.11 eV (7.6%), where the percentages are of those energies' mean size.", "method": "Plane-wave PAW DFT in our DFT code. rev-vdW-DF2 made the structures and vibrations, from starts that learned potentials proposed, and r²SCAN+rVV10, optB88-vdW and RPBE are single points on those structures. optB88-vdW is close kin to rev-vdW-DF2, so their agreement shows little. RPBE has no dispersion, so it binds large fragments too weakly, to the slab and to each other. A star marks what is adsorbed. Energies are electronic, with no zero-point energy unless they say so. PET-MAD ran with D3 dispersion. The slab is Al48Sc16, with its lowest 32 atoms held, in a cell of 1.16 nm² by 27.5 Å, with a dipole correction. Its k-mesh is 2×2 shifted for structures and 3×3 shifted for energies, which are extrapolated from a Gaussian smearing of 0.2 eV. Each energy had a search for lower electronic states. rev-vdW-DF2's also tested for a magnet, and the other methods have spin only where it found one. In a bond or a structure the slab's atoms are marked (s) and the layer's (l), and z is from the slab's highest atom under the layer alone. Atoms count as bonded within 1.22 times the sum of their covalent radii plus 0.1 Å, and hollows of different stacking aren't told apart. Wavenumbers are with the slab held still, so by the reduced mass the stretch of a bond to one of its atoms is too low, by up to about half where that atom is much the lighter. The layer is held still too, so the stretch of a heavy atom's bond to one of its light atoms can be several times too low. The layer's copies are spectators, and whatever the equation names is added to them. Every structure has that same count, which stay whole on the slab but are arranged anew, and its energy is taken against the layer alone, as its own search arranged it, which needn't be the lowest way. What is added can squeeze the spectators into the rest of a small cell, which can cost more than on a wide face at this coverage. Only a metal atom that is added, bare or in a complex, may bond to spectators, and not if one of its ligands is their like. Any other bond to one counts as another species, and so as another step. Whether such a layer would form, or last at a process's temperature, isn't tested here. Each reactant and product is at its lowest found, in a cell of its own with the whole layer. But AlH3(N(CH3)3)* was sought by landing the free molecule, so a lower form may lie behind a barrier. A path may pass through such a form, and the values still count from the given one.", "the_layer_alone_in_rev-vdW-DF2": {"copies_by_their_bonds": {"I to 2 Al and 1 Sc": 4, "I to 1 Al and 1 Sc": 2}}, "search": "The learned potential PET-MAD began 36 scans and 80 guesses with the bonds half made, tried tops in 64 further arrangements of the spectators, and refined the lowest. DFT tried 4 of its lowest paths, and a lower one may exist. Moves between sites, of the spectators too, are taken to be faster than the step.", "known_errors": ["Against 15 barriers of small molecules on Ru, Rh, Ir and NiAl, derived from measurements (three are those of functionals that match molecular beams, one of them RPBE), the mean absolute error was 0.41 eV (46% of the mean size) in rev-vdW-DF2, 0.50 (55%) in r²SCAN+rVV10, 0.35 (39%) in optB88-vdW and 0.16 (18%) in RPBE. On average rev-vdW-DF2 put the 7 from the gas 0.56 eV (77%) too low, the 5 splittings on the surface 0.29 eV (31%) too low and the 3 recombinations 0.28 eV (22%) too high. In rev-vdW-DF2, 29 differences between them of over 0.2 eV (0.87 on average) were 58% off, and 86% had the right sign. So rev-vdW-DF2 missed our pass mark (0.2 eV and 25%, with differences under 50% off and 85% right in sign). RPBE met it. Trends between faces are barely tested. No measured case had a halogen, a precursor or a large ligand, or was on Mo or a silicide.", "In all 26 whole reactions that were checked against tabulated enthalpies (of metal halides, carbonyls and RuO₄), all four methods put the way from the gaseous precursor to the film too far uphill, by a mean 1.6 to 1.9 eV a molecule (47% to 57% of the mean size). Their spread doesn't show this error, and how it's shared among the steps is unknown.", "That check is of clean faces. Among spectators only two values were checked, water's binding among O on Ru and CO's barrier to burning among O on Rh (with 0.44 of a layer, against the measured 0.5), and the mean absolute error was 0.18 eV (20% of the mean size) in rev-vdW-DF2, 0.33 (37%) in r²SCAN+rVV10, 0.18 (21%) in optB88-vdW and 0.27 (30%) in RPBE. These are too few for a pass.", "A lower arrangement may exist. A fragment that is no step's reactant has seldom had such a start.", "Of 161 random states and tops on covered faces, a search twice as long from another seed found one lower by over 0.1 eV for 29 (18%), by 1.12 eV at most, and only a higher one for 25. It found one for 1 of the 2 that had none.", "In 14 random cases with no spin in the narrower cells, VASP's r²SCAN+rVV10 gave the saddles' heights over their two ends within 0.008 eV of this program's on average (1.0% of their mean size), and 0.04 eV at worst."], "outcome": "In DFT a rough band between a minimum of the reactants and one of the products showed no saddle above both, so the top is the highest minimum on it.", "top_above_the_reactants_eV": {"covered": {"rev-vdW-DF2": 1.17, "r²SCAN+rVV10": 1.24, "optB88-vdW": 1.16, "RPBE": 0.66, "range": "0.58 eV, 55% of their mean size (0.08 eV without RPBE)"}, "clean": {"rev-vdW-DF2": 0.65, "r²SCAN+rVV10": 0.76, "optB88-vdW": 0.63, "RPBE": 0.52}}, "top_above_the_free_molecule_eV": {"covered": {"rev-vdW-DF2": 0.0, "r²SCAN+rVV10": -0.02, "optB88-vdW": -0.03, "RPBE": 0.82, "range": "0.85 eV, 391% of their mean size (0.03 eV without RPBE)", "signs": "too near zero to tell"}, "clean": {"rev-vdW-DF2": -0.85, "r²SCAN+rVV10": -0.86, "optB88-vdW": -0.87, "RPBE": -0.18}}, "rise_of_the_top_from_the_clean_face_eV": {"rev-vdW-DF2": 0.84, "r²SCAN+rVV10": 0.85, "optB88-vdW": 0.84, "RPBE": 0.99, "range": "0.15 eV, 17% of their mean size (0.01 eV without RPBE)", "signs": "agree"}, "entrance": "PET-MAD pressed the molecule through the layer onto the slab and lifted it off in several ways, and DFT relaxed only the highest point of the lowest one or two, with the height of its centre held and springs that keep its bonds from stretching far, which can raise it. A point whose layer then moved by over 0.8 Å is passed over, so the easiest way in may be lower. It lay 4.1 Å from the slab, and at -0.30 eV against the free molecule in rev-vdW-DF2. So no clear barrier over the gas was seen, but the potential may hide one further in. The layer moved by up to 0.3 Å in that relaxation, so a point further in may lie higher.", "rates": {"about": "By transition-state theory, at kT/h over the highest in free energy of the top and the two sides, with no tunnelling, diffusion or count of equivalent paths. Where two fragments meet, a constant is per site, and is to be multiplied by both coverages. The adsorbate's atoms vibrate harmonically on a rigid slab, with imaginary modes and those under 50 cm⁻¹ raised to that, which understates the entropy of what is loosely bound. They leave out the layer's own vibrations and the entropy of its arrangements. The products apart have no energy here, so no rise to them is counted.", "°C": [200, 300, 400], "forward": {"rev-vdW-DF2_zero_point_change_to_the_top_eV": -0.05, "rev-vdW-DF2_prefactor_over_the_top_at_300_°C_per_s": "2.1e+14", "log10_rate_constant_per_s": {"rev-vdW-DF2": [2.2, 4.4, 6.0], "r²SCAN+rVV10": [1.4, 3.8, 5.5], "optB88-vdW": [2.3, 4.5, 6.0], "RPBE": [7.7, 8.9, 9.8], "range": [6.3, 5.1, 4.3], "range_without_RPBE": [0.9, 0.7, 0.5]}}, "from_the_gas": {"about": "Of an ideal gas that is trapped at every collision, and then either leaves or takes this step, on 15 sites a nm². It assumes a free way to where the path begins, which may be a ready hole in the layer, so the real chance may be orders of magnitude lower.", "collisions_per_site_and_s_at_10_Pa": [8600.0, 7800.0, 7200.0], "log10_chance_per_collision_if_the_way_in_is_free": {"rev-vdW-DF2": [-3.1, -2.9, -2.8], "r²SCAN+rVV10": [-3.0, -2.8, -2.7], "optB88-vdW": [-2.8, -2.7, -2.6], "RPBE": [-11.9, -10.2, -8.9], "range": [9.1, 7.5, 6.3], "range_without_RPBE": [0.3, 0.2, 0.2]}}}, "in_rev-vdW-DF2": {"apart": {"AlH3(N(CH3)3)*": "Al to 1 Al and 1 Sc; H to 1 Sc (×2)"}, "along_the_path": {"before": {"eV_against_the_top_on_the_structures_mesh": -0.85, "parting_Al1–N6_Å": 2.09, "bonded": "Al to 3 Al; H to 1 Al (×3); Al to a spectator's I"}, "top": {"eV_against_the_top_on_the_structures_mesh": 0.0, "parting_Al1–N6_Å": 4.15, "bonded": "Al to 2 Al and 1 Sc; H to 1 Sc; H to 1 Al and 1 Sc"}, "after": {"eV_against_the_top_on_the_structures_mesh": 0.0, "parting_Al1–N6_Å": 4.15, "bonded": "Al to 2 Al and 1 Sc; H to 1 Sc; H to 1 Al and 1 Sc"}}, "at_the_top": {"bonds_to_the_slab_Å": {"Al1–Al(s)": [2.57, 2.79], "Al1–Sc(s)": [2.88], "H15–Sc(s)": [2.05], "H16–Al(s)": [1.78], "H16–Sc(s)": [2.1]}, "own_bonds_Å": {"C2–N6": 1.46, "N6–C7": 1.46, "N6–C11": 1.46, "Al1–H15": 1.68, "Al1–H16": 1.83, "Al1–H17": 1.58}, "bader_charge_e": "not given, as its basins were doubtful", "work_function_eV": {"the_layer_alone": 4.58, "with_it": 4.54}, "wavenumbers_cm-1": "32 34 53 64 86 95 107 157 254 260 273 280 367 374 415 417 449 566 819 822 982 1027 1027 1028 1033 1082 1083 1165 1229 1256 1258 1388 1390 1426 1427 1428 1434 1446 1456 1457 1517 1920 2810 2814 2827 2961 2963 2966 3007 3009 3012", "to_the_nearest_spectators_Å": ["H15–I(l) 2.88", "H16–I(l) 2.98", "Al1–I(l) 3.74"], "structure_Å": "Al1 0.00 0.00 1.92; C2 -0.70 -1.68 5.58; H3 -0.07 -0.89 5.14; H4 -0.33 -2.66 5.21; H5 -0.56 -1.66 6.69; N6 -2.09 -1.49 5.19; C7 -2.57 -0.18 5.61; H8 -2.53 -0.06 6.72; H9 -1.95 0.61 5.16; H10 -3.61 -0.04 5.29; C11 -2.93 -2.55 5.72; H12 -3.97 -2.41 5.38; H13 -2.58 -3.53 5.34; H14 -2.92 -2.58 6.83; H15 0.47 -1.61 1.94; H16 -1.44 -0.83 1.15; H17 -0.39 0.73 3.26; Sc(s) -0.27 -2.25 0.14; Al(s) 1.25 0.21 -0.31; Al(s) -1.78 0.26 -0.22; I(l) -1.05 -4.01 2.42; I(l) -4.18 -1.27 2.22; I(l) 2.58 2.60 2.68"}}, "notes": ["In RPBE the reactant lies above the free molecule at this structure, so barriers and rates from that state mean little there."], "doubts": ["Some of these results are doubtful; see the notes after them."], "notes_on_the_results": {"doubts": ["In rev-vdW-DF2 2 of 5 starts of AlH3(N(CH3)3)* on the clean face didn't stay as they were. The lowest of those became AlH2(N(CH3)3)* + H*, 0.21 eV below the given state, which may be short-lived.", "On PET-MAD 14 of 112 starts of AlH3(N(CH3)3)* on the clean face broke up, so it may split as it lands. Its state is only the lowest that stayed whole."]}, "run_times": ["a search for a fragment's layers with the learned potential PET-MAD (76 atoms): 1,589 s on 16 vCPUs (AMD EPYC).", "anneals by molecular dynamics, and relaxations with a learned potential, and not DFT (70 atoms): 92 s on one shared H100.", "relaxations with a learned potential, and not DFT (70 atoms): 1 s on one shared H100.", "rev-vdW-DF2 relaxation of a slab in our DFT code, 5 runs (70 atoms): 42 to 98 s each on 16 vCPUs (AMD EPYC, Intel Xeon).", "rev-vdW-DF2 single point on a slab in our DFT code, with a search for lower electronic states, 4 runs (70 to 87 atoms): 15 to 787 s each on 16 vCPUs (AMD EPYC, Intel Xeon).", "a search for a fragment's poses with the learned potential PET-MAD (81 atoms): 1,122 s on 16 vCPUs (AMD EPYC).", "a search for a step's saddles with the learned potential PET-MAD, 2 runs (81 to 87 atoms): 1,309 to 3,996 s each on 16 vCPUs (AMD EPYC).", "a search for a fragment's poses among spectators with the learned potential PET-MAD (87 atoms): 1,260 s on 16 vCPUs (Intel Xeon).", "rev-vdW-DF2 search for a saddle and its ends in our DFT code, with the learned potential PET-MAD choosing the steps (87 atoms): 4,294 s on 16 vCPUs (Intel Xeon).", "r²SCAN+rVV10 single point on a slab in our DFT code, with a search for lower electronic states, 2 runs (70 to 87 atoms): 118 to 148 s each on 16 vCPUs (AMD EPYC).", "optB88-vdW single point on a slab in our DFT code, with a search for lower electronic states, 2 runs (70 to 87 atoms): 34 to 85 s each on 16 vCPUs (AMD EPYC).", "RPBE single point on a slab in our DFT code, with a search for lower electronic states, 2 runs (70 to 87 atoms): 30 to 49 s each on 16 vCPUs (Intel Xeon).", "rev-vdW-DF2 force constants of an adsorbate by finite differences in our DFT code, 3 runs (87 atoms): 409 to 903 s each on 16 vCPUs (Intel Xeon)."]}